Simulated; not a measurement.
{"property": "adsorption energy beyond DFT", "adsorbate": "OH", "adsorbate_name": "hydroxyl radical", "adsorbate_formula": "HO", "surface": "bare C54-TiSi₂(001)", "series": ["Adsorption of OHx on bare C54-TiSi₂(001), changing the number of H", "Adsorption of the radicals CH3, NH2, OH and F on bare C54-TiSi₂(001), changing the element", "Adsorption of OH on bare silicides and aluminides, changing the compound"], "definition": "The energy of the slab with one adsorbate, less those of the relaxed clean slab and the free adsorbate, so that a negative one means binding. It has no zero-point, thermal or spin–orbit term.", "slab": "The slab was cut from the bulk crystal, with 4 atomic layers. The lowest 2 are held at the bulk's places. Its cell has 32 Ti and 64 Si, and one adsorbate on one side, which is 0.64 per nm².", "structures": "A value beyond DFT is from single points on r²SCAN+rVV10's lattice and structures, and not at its own minimum. The structure with the adsorbate is the lowest found in which it stays whole, from poses that learned potentials proposed. Its O is bonded to 1 Ti of the surface.", "methods": {"RPA": "Exact exchange and the RPA's correlation on PBEsol's orbitals, with PAW, cutoffs of 570 eV for the orbitals and 200 eV for the response, and the DFT code's own corrections for that cutoff and for the mesh. It takes the whole slab, without spin, in a cell 22 Å high, with a shifted 2×2 mesh, and the free adsorbate in a box, spin-polarised, with 1 unpaired electron. The slab has Fermi–Dirac smearing of 0.1 eV.", "the functionals": "Plane-wave PAW DFT, with a dipole correction and Gaussian smearing of 0.2 eV, extrapolated to none. r²SCAN+rVV10 relaxed the slabs at a cutoff of 570 eV with a shifted 2×2 mesh, and their energies are single points with a Γ-centred 3×3 mesh. rev-vdW-DF2, vdW-DF2, optB88-vdW and RPBE each relaxed the lowest structure and its references again, with no search of its own (so a looser form may be lower in it) and with the slab scaled to its own lattice, at 510 eV (570 for vdW-DF2 and optB88-vdW). The free adsorbate is in a box, at Γ with 0.01 eV of smearing. The DFT code's cutoffs are the middle of a smooth edge, and its single points have its search for lower electronic states. The slab's runs have no spin, and that with the adsorbate was tested for a magnetic state."}, "known_errors": {"beyond DFT": "This sort of face and adsorbate is unchecked against measurements. In tests of convergence alone, a finer mesh or a higher response cutoff moved the RPA by 0.01 eV (1%) on average.", "the functionals": "This sort of face wasn't checked against measurements. On others r²SCAN+rVV10 mostly bound small adsorbates too strongly, with mean errors of 23% for atoms, radicals and CO on bare metals, 31% for other molecules there and 41% on bare conducting compounds. Against the RPA on its own structures, on Cu, Ru, Mo and TiN, r²SCAN+rVV10 bound molecules more strongly by 0.42 eV on average (44%, in 38 cases), and atoms and radicals by 0.45 eV (12%, in 17). rev-vdW-DF2 did so by 21% and 13%. In 70 random cases, two searches that were at least as thorough as this one differed by over 0.05 eV in five (by up to 1.2 eV, or about 50%), and in a sixth only one of them found a minimum with the molecule whole. So a lower structure is missed in a few per cent or more. In 25 cases, 1.3 to 2 times the area moved the energy by 0.02 eV on average (1%), and 0.19 at most. On ten metallic faces two more held layers moved CO's and O's energies by 0.06 eV on average (2%), and by 0.13 at most."}, "notes": ["This four-layer slab takes a slight (2×1) distortion, which is calculated and not a measured one.", "The energies here count from a higher, metastable form."], "adsorption_energy_eV": {"RPA": -3.91, "r²SCAN+rVV10": -4.37, "rev-vdW-DF2": -4.48, "optB88-vdW": -4.46, "RPBE": -4.01}, "agreement": "All the methods agree on the sign.", "structure": {"about": "In Å, from the slab's nearest atom, with z along the outward normal.", "cell_ang": [[12.547, 0.0, 0.0], [-1.763, 12.492, 0.0], [0.0, 0.0, 23.0]], "adsorbate": ["O 0.09 -0.05 1.82", "H 0.11 -0.69 2.54"], "nearest_atoms_of_the_slab": ["Ti 0.00 0.00 0.00", "Si 0.91 -2.71 -0.14", "Si -0.86 2.50 -0.23", "Si 2.77 -0.70 -0.25", "Si -1.72 -2.16 -0.26", "Si 1.71 2.36 -0.26", "Si -2.89 0.66 -0.25", "Si 0.45 -1.29 -2.29", "Si -0.49 1.31 -2.33", "Ti 2.21 0.82 -2.26"]}, "run_times": ["the RPA on PBEsol's orbitals, in the DFT code (98 atoms): 1,790 s on one H100.", "the RPA on PBEsol's orbitals, in the DFT code (96 atoms): 405 s on one H200.", "the RPA on PBEsol's orbitals, for the free adsorbate, in the DFT code (2 atoms): 11 s on one H200."]}